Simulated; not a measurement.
{"formula": "RbCa2Ta3O10", "space_group": "P4/mmm", "property": "Seebeck coefficient against doping and temperature", "of": {"carriers": "electrons"}, "method": {"name": "Boltzmann equation at a constant relaxation time, on r²SCAN's bands with spin–orbit coupling", "program": "The DFT code and BoltzTraP2 26.3.1", "known_error": "In our only tests with gaps over 1 eV in r²SCAN, on three oxides and TiCoSb, whose gaps reach 2.2 eV, it fell short of all 14 measured coefficients, typically by a third. Our checks add no k-points between the lines that a note describes, so a value can occasionally be off by several times what they show, above all where many bands cross near an edge, as in a supercell."}, "notes": ["Each mass is that of one parabolic band with as many electrons and the same conductivity or Seebeck coefficient.", "While one sign of carrier conducts, the coefficient depends on how the relaxation time changes with energy, and not on its length. The second set of values has scattering in proportion to the density of states, which in doped crystals missed measurements by more, nearly always falling short, and sometimes had the wrong sign.", "Doping only moves the Fermi level in the static crystal's bands, which is crude at 10²¹ per cm³. Phonon drag and polarons are left out, and whether the crystal can be so doped or so heated isn't calculated.", "The remaining notes are on the crystal's structure and ground state.", "The gap in r²SCAN is typically 20 to 30% too narrow, by our tests."], "caution": "Some of these results are doubtful; see the notes after them.", "values": {"net_doping_per_cm3": [1e+18, 1e+19, 1e+20, 1e+21], "seebeck_coefficient_microvolt_per_K": {"300 K": [-434, -236, -59, null], "600 K": [-498, -300, -115, null], "900 K": [-548, -350, -166, null]}, "seebeck_coefficient_with_scattering_by_density_of_states_microvolt_per_K": {"300 K": [-432, -233, -54, null], "600 K": [-485, -286, -86, null], "900 K": [-513, -314, -114, null]}, "seebeck_coefficient_by_axis_microvolt_per_K": {"a": {"300 K": [-434, -236, -59, null], "600 K": [-498, -300, -115, null], "900 K": [-548, -350, -166, null]}, "c": {"300 K": [null, null, null, null], "600 K": [null, null, null, null], "900 K": [null, null, null, null]}}, "conductivity_over_relaxation_time_1e18_per_ohm_m_s": {"300 K": [0.063, 0.62, 6.0, null], "600 K": [0.061, 0.61, 5.9, null], "900 K": [0.059, 0.58, 5.6, null]}, "conductivity_over_relaxation_time_by_axis_1e18_per_ohm_m_s": {"a": {"300 K": [0.094, 0.94, 9.0, null], "600 K": [0.091, 0.91, 8.8, null], "900 K": [0.088, 0.88, 8.5, null]}, "c": {"300 K": [null, null, null, null], "600 K": [null, null, null, null], "900 K": [null, null, null, null]}}, "fermi_level_above_the_conduction_band_bottom_eV": {"300 K": [-0.08, -0.01, 0.12, null], "600 K": [-0.19, -0.07, 0.11, null], "900 K": [-0.33, -0.14, 0.08, null]}, "conductivity_mass_in_electron_masses": {"300 K": [0.45, 0.45, 0.47, null], "600 K": [0.46, 0.46, 0.48, null], "900 K": [0.48, 0.48, 0.5, null]}, "seebeck_mass_in_electron_masses": {"300 K": [0.63, 0.6, 0.43, null], "600 K": [0.52, 0.51, 0.46, null], "900 K": [0.51, 0.51, 0.51, null]}, "highest_power_factor_over_relaxation_time_1e10_W_per_m_K2_s": {"300 K": 3.9, "600 K": 12, "900 K": 21}, "doping_at_that_power_factor_per_cm3": {"300 K": 2e+19, "600 K": 5e+20, "900 K": 5e+20}, "seebeck_coefficient_at_that_power_factor_microvolt_per_K": {"300 K": -168, "600 K": -69, "900 K": -94}, "with_a_coefficient_of_at_least_100_microvolt_per_K": {"highest_power_factor_over_relaxation_time_1e10_W_per_m_K2_s": {"600 K": 8.2, "900 K": 21}, "doping_at_that_power_factor_per_cm3": {"600 K": 5e+19, "900 K": 4e+20}, "seebeck_coefficient_at_that_power_factor_microvolt_per_K": {"600 K": -159, "900 K": -101}}, "gap_of_these_bands_eV": 2.71}, "structure": {"cell": {"a": 3.902, "c": 15.117}, "sites": [["Rb", "1a", 0, 0, 0], ["Ca", "2g", 0, 0, 0.3501], ["Ta", "1d", 0.5, 0.5, 0.5], ["Ta", "2h", 0.5, 0.5, 0.219], ["O", "2e", 0, 0.5, 0.5], ["O", "2h", 0.5, 0.5, 0.1014], ["O", "2h", 0.5, 0.5, 0.371], ["O", "4i", 0, 0.5, 0.2472]], "relaxed_in": "r²SCAN", "starting_structure": "a measured one from the Crystallography Open Database"}, "ground_state": {"method": "r²SCAN", "program": "dft", "energy_above_hull_meV_per_atom": 38, "magnetic_order": "none"}, "notes_on_the_results": {"notes": ["The bands have a gap of 2.71 eV, against a gap of 2.73 eV without spin–orbit coupling.", "The sums count the calculated bands' states within 1.2 eV of the band edges, with BoltzTraP2's limit on the Fermi function's argument (fd._FD_XMAX) set to 60. For the second set, our script finds the mean squared velocity at each energy in bins of 0.005 meV, on up to eight randomly shifted k-meshes.", "BoltzTraP2 interpolated the bands from 504 k-points that symmetry leaves distinct, and misses further points near the edges by about 1 meV. The crystal's lattice planes lie up to 15.1 Å apart, so each k-point near a band edge was put on a line of 16 across the zone, at right angles to those planes. As a check, the sums were repeated with lines of half as many, and with a Fourier series that is smoother from one line to the next, each time with other random shifts. That changes the given tables of Seebeck coefficients and conductivities by 1% or less, with a coefficient's size taken as at least 86 μV/K and at most 500. Any that it changes by over 5%, or doesn't give, is null, as is an axis's coefficient wherever its conductivity is. So is any mass or power factor that rests on one, or itself changes by over 10%, or whose best doping isn't settled.", "A Seebeck coefficient is also null where the Fermi level would lie over 0.5 eV beyond the gap, which wasn't calculated.", "The values without an axis are for grains of all orientations side by side. It can conduct under 5% as well along c as it does at best, so the coefficient there is of little use.", "The highest power factor is sought among the dopings of 10¹⁷ to 10²¹ per cm³ that give the coefficient the carriers' own sign, and leave the Fermi level within 0.5 eV of the gap. At 600 and 900 K its coefficient is under 100 μV/K in size, so the carriers' own conduction of heat would leave a poor thermoelectric."]}, "run_times": {"this_property": ["r²SCAN+SOC single point with band energies, 3 runs (16 atoms, 36 k-points): from 15 s (bands at 36 k-points) to 45 s (bands at 123 k-points) on 16 vCPUs, summing to 78 s.", "r²SCAN+SOC single point with band energies, 2 runs (16 atoms, 36 k-points): 59 s (bands at 180 k-points) and 2.6 min (bands at 181 k-points) on 16 vCPUs (Intel Xeon).", "BoltzTraP2, band interpolation and Boltzmann transport, 3 runs (16 atoms, 13 bands): from 14 s (276 irreducible k-points) to 28 s (504 irreducible k-points) on 4 vCPUs (AMD EPYC), summing to 68 s.", "Together these used 82 vCPU-minutes."]}}